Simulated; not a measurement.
{"formula": "Bi2CdPtO6", "space_group": "R3", "property": "Bader charges", "method": {"name": "r²SCAN, with Bader's analysis of the density", "program": "our DFT code", "known_error": "In our tests on over 100 crystals, our DFT code's and VASP's mean charges of an element differed by 0.01 e in the median, and by about 0.3 e at most, in perchlorates, where our DFT code's match a calculation with all the electrons."}, "notes": ["A Bader charge is not an oxidation state: in a salt it's usually smaller, and in an alloy it also counts how the atoms share the space.", "Our own script averages the atoms' charges, and gives any maximum of the density on a bond between two like atoms of a non-metal or metalloid to those atoms.", "The values leave out spin–orbit coupling.", "The remaining notes are on the crystal's structure and ground state.", "The gap of an oxide of Zn, Cd, In or tetravalent Sn in r²SCAN is often half the real one."], "structure": {"cell": {"a": 5.821, "c": 14.244}, "sites": [["Bi", "3a", 0, 0, 0], ["Bi", "3a", 0, 0, 0.4906], ["Cd", "3a", 0, 0, 0.2251], ["Pt", "3a", 0, 0, 0.7058], ["O", "9b", 0.0785, 0.3423, 0.776], ["O", "9b", 0.0939, 0.7073, 0.2821]], "relaxed_in": "r²SCAN", "starting_structure": "a calculated one from the Alexandria database"}, "values": {"mean_charges_e": {"Bi": 1.92, "Cd": 1.32, "Pt": 1.57, "O": -1.12}, "mean_basin_volumes_Å3": {"Bi": 18.7, "Cd": 14.0, "Pt": 12.9, "O": 12.5}}, "ground_state": {"method": "r²SCAN", "program": "our DFT code", "energy_above_hull_meV_per_atom": 60, "magnetic_order": "none"}, "run_times": {"this_property": ["Our DFT code, r²SCAN single point with Bader charges (10 atoms, 7×7×7 k-mesh): 30 s on 4 vCPUs (Intel Xeon)."]}}